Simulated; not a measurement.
{"material": "amorphous Hf₀.₅Mg₀.₅O₀.₉₁N₀.₃₉ on 4H-SiC", "family": "amorphous insulators on GaN and silicon carbide", "design": {"channel": "4H-SiC", "host": "Hf", "guest": "Mg", "share": 0.5, "nitrogen": 0.3}, "what": "one periodic stack of amorphous Hf₀.₅Mg₀.₅O₀.₉₁N₀.₃₉ and 4H-SiC(0001), with two interfaces", "formula": "Hf24Mg24C120H24N22O51Si120", "method": "Quenched from the melt with the learned potential PET-MAD, and partly relaxed in r²SCAN with the channel's inner planes held. The barriers use this stack's line-up, HSE06 edges for the channel, and dielectric-dependent PBE0 edges for the vibrating glass. The channel is two mirrored halves, whose backs are capped with hydrogen and face each other across a gap.", "check_against_measurements": {"summary": "Barriers for holes were compared with 18 photoemission values from three groups, mostly of simple oxides on GaN. A change of insulator within one group's values was 0.63 eV off, against 1.03 eV for predicting no change, but among the metal oxides alone it was hardly better than predicting no change. Barriers for electrons failed the same check (1.6 eV off, no better than no change), and oxynitrides, the interface's own dipole and the other properties are unchecked.", "properties": {"barrier for holes": {"bar": "missed, with an error in a change of 0.63 eV, where 0.5 was allowed and predicting no change gives 1.03", "least_change_taken_as_resolved": "0.65 eV"}}, "failed": {"barrier for electrons": "an error in a change of 1.63 eV, against a bar of 0.50 and 1.60 for predicting no change"}}, "known_limit": "Against 12 measured cases on GaN and SiC, ten of this method's conduction edges were within about 0.8 eV, as often high as low. MgO's was about 3 eV too low, and that of an oxide of Al and Ti 1.5 eV too high. So a change in the barrier for electrons between insulators was no better than predicting none.", "caveats": ["By our own rule, a cell is partly crystallised if its cations' strongest Bragg peak is over half a perfect crystal's. Glassy ones have 0.15 to 0.4 of it, and some lie between.", "The hybrid's gaps of these glasses can miss those of real films by about 2 eV either way. Silica's is 9.9 eV against a measured 8.9 (Afanas'ev and Stesmans, 2000), and MgO's barriers on GaN are 2.3 eV for holes and 0.1 for electrons, against a measured 1.2 and 2.8 (Supardan and colleagues, 2019)."], "why_null": "On GaN, this method put the conduction edge about 3 eV too low for MgO, and 1.5 eV too high for an oxide of Al and Ti, so it gives no barrier for electrons for insulators like those.", "against_photoemission": "This very pair wasn't compared. In the check's Al₂Hf₂O₇ on 4H-SiC, the insulator's conduction edge over the channel's valence edge is 0.24 eV below one group's measured value, and the barrier for holes is 1.01 eV above one group's measured value. In the check's HfO₂ on 4H-SiC, the insulator's conduction edge over the channel's valence edge is 0.23 eV above one group's measured value, and the barrier for holes is 0.57 eV above one group's measured value. Nitrogen moves the valence edge, and this design may miss by another amount.", "quench_ps": 13.8, "partly_crystallised": false, "strongest_bragg_peak_of_the_cations": 0.466, "barriers_ev": {"electrons": null, "holes": 1.607}, "r2scan_gap_at_one_k_point_ev": 1.582, "largest_force_left_ev_angstrom": 0.032, "structure_from_learned_potential": {"lattice_angstrom": [[9.228, 5.328, 0.0], [-9.228, 5.328, 0.0], [0.0, 0.0, 46.209]], "sites_fractional": [["Si", 0.0011, 0.5061, 0.593], ["Si", 0.1655, 0.8361, 0.5954], ["Si", 0.9994, 0.0034, 0.5938], ["Si", 0.1659, 0.3361, 0.592], ["Si", 0.3303, 0.6717, 0.5932], ["Si", 0.3302, 0.1681, 0.5948], ["Si", 0.4977, 0.5038, 0.5924], ["Si", 0.6645, 0.8384, 0.5928], ["Si", 0.4985, 0.0057, 0.5928], ["Si", 0.6644, 0.3396, 0.5934], ["Si", 0.8321, 0.6721, 0.5926], ["Si", 0.8325, 0.1704, 0.5921], ["C", 0.1652, 0.6713, 0.579], ["C", 0.3314, 0.0025, 0.58], ["C", 0.1644, 0.1685, 0.5797], ["C", 0.3318, 0.5029, 0.5793], ["C", 0.4996, 0.8385, 0.5795], ["C", 0.4971, 0.3364, 0.5797], ["C", 0.6649, 0.6709, 0.5797], ["C", 0.8326, 0.0028, 0.5796], ["C", 0.6668, 0.1728, 0.5796], ["C", 0.8322, 0.5045, 0.5799], ["C", 0.9988, 0.8373, 0.58], ["C", 0.9993, 0.3368, 0.5795], ["Si", 0.1665, 0.668, 0.5388], ["Si", 0.3326, 0.0, 0.5392], ["Si", 0.1664, 0.1666, 0.5388], ["Si", 0.333, 0.5002, 0.5385], ["Si", 0.4996, 0.8342, 0.5387], ["Si", 0.4992, 0.3334, 0.5388], ["Si", 0.6664, 0.6674, 0.5385], ["Si", 0.8333, 0.0002, 0.5385], ["Si", 0.6665, 0.1679, 0.5386], ["Si", 0.8333, 0.501, 0.5387], ["Si", 0.0002, 0.8341, 0.539], ["Si", 1.0, 0.3341, 0.5385], ["C", 0.1667, 0.5, 0.5251], ["C", 0.3333, 0.8333, 0.5251], ["C", 0.1667, 1.0, 0.5251], ["C", 0.3333, 0.3333, 0.5251], ["C", 0.5, 0.6667, 0.5251], ["C", 0.5, 0.1667, 0.5251], ["C", 0.6667, 0.5, 0.5251], ["C", 0.8333, 0.8333, 0.5251], ["C", 0.6667, 1.0, 0.5251], ["C", 0.8333, 0.3333, 0.5251], ["C", 0.0, 0.6667, 0.5251], ["C", 0.0, 0.1667, 0.5251], ["Si", 0.1667, 0.5, 0.4841], ["Si", 0.3333, 0.8333, 0.4841], ["Si", 0.1667, 1.0, 0.4841], ["Si", 0.3333, 0.3333, 0.4841], ["Si", 0.5, 0.6667, 0.4841], ["Si", 0.5, 0.1667, 0.4841], ["Si", 0.6667, 0.5, 0.4841], ["Si", 0.8333, 0.8333, 0.4841], ["Si", 0.6667, 1.0, 0.4841], ["Si", 0.8333, 0.3333, 0.4841], ["Si", 0.0, 0.6667, 0.4841], ["Si", 0.0, 0.1667, 0.4841], ["C", 0.1667, 0.6667, 0.4704], ["C", 0.3333, 0.0, 0.4704], ["C", 0.1667, 0.1667, 0.4704], ["C", 0.3333, 0.5, 0.4704], ["C", 0.5, 0.8333, 0.4704], ["C", 0.5, 0.3333, 0.4704], ["C", 0.6667, 0.6667, 0.4704], ["C", 0.8333, 0.0, 0.4704], ["C", 0.6667, 0.1667, 0.4704], ["C", 0.8333, 0.5, 0.4704], ["C", 0.0, 0.8333, 0.4704], ["C", 0.0, 0.3333, 0.4704], ["Si", 0.1667, 0.6667, 0.4296], ["Si", 0.3333, 0.0, 0.4296], ["Si", 0.1667, 0.1667, 0.4296], ["Si", 0.3333, 0.5, 0.4296], ["Si", 0.5, 0.8333, 0.4296], ["Si", 0.5, 0.3333, 0.4296], ["Si", 0.6667, 0.6667, 0.4296], ["Si", 0.8333, 0.0, 0.4296], ["Si", 0.6667, 0.1667, 0.4296], ["Si", 0.8333, 0.5, 0.4296], ["Si", 0.0, 0.8333, 0.4296], ["Si", 0.0, 0.3333, 0.4296], ["C", 1.0, 0.5, 0.4161], ["C", 0.1667, 0.8333, 0.4161], ["C", 0.0, 0.0, 0.4161], ["C", 0.1667, 0.3333, 0.4161], ["C", 0.3333, 0.6667, 0.4161], ["C", 0.3333, 0.1667, 0.4161], ["C", 0.5, 0.5, 0.4161], ["C", 0.6667, 0.8333, 0.4161], ["C", 0.5, 1.0, 0.4161], ["C", 0.6667, 0.3333, 0.4161], ["C", 0.8333, 0.6667, 0.4161], ["C", 0.8333, 0.1667, 0.4161], ["Si", 1.0, 0.5, 0.3751], ["Si", 0.1667, 0.8333, 0.3751], ["Si", 0.0, 0.0, 0.3751], ["Si", 0.1667, 0.3333, 0.3751], ["Si", 0.3333, 0.6667, 0.3751], ["Si", 0.3333, 0.1667, 0.3751], ["Si", 0.5, 0.5, 0.3751], ["Si", 0.6667, 0.8333, 0.3751], ["Si", 0.5, 1.0, 0.3751], ["Si", 0.6667, 0.3333, 0.3751], ["Si", 0.8333, 0.6667, 0.3751], ["Si", 0.8333, 0.1667, 0.3751], ["C", 0.1667, 0.6667, 0.3614], ["C", 0.3333, 0.0, 0.3614], ["C", 0.1667, 0.1667, 0.3614], ["C", 0.3333, 0.5, 0.3614], ["C", 0.5, 0.8333, 0.3614], ["C", 0.5, 0.3333, 0.3614], ["C", 0.6667, 0.6667, 0.3614], ["C", 0.8333, 0.0, 0.3614], ["C", 0.6667, 0.1667, 0.3614], ["C", 0.8333, 0.5, 0.3614], ["C", 0.0, 0.8333, 0.3614], ["C", 0.0, 0.3333, 0.3614], ["H", 0.1667, 0.6667, 0.3383], ["H", 0.3333, 0.0, 0.3383], ["H", 0.1667, 0.1667, 0.3383], ["H", 0.3333, 0.5, 0.3383], ["H", 0.5, 0.8333, 0.3383], ["H", 0.5, 0.3333, 0.3383], ["H", 0.6667, 0.6667, 0.3383], ["H", 0.8333, 0.0, 0.3383], ["H", 0.6667, 0.1667, 0.3383], ["H", 0.8333, 0.5, 0.3383], ["H", 0.0, 0.8333, 0.3383], ["H", 0.0, 0.3333, 0.3383], ["Si", 0.0002, 0.4987, 0.001], ["Si", 0.1675, 0.8345, 0.9992], ["Si", 0.0023, 0.0015, 0.9976], ["Si", 0.1697, 0.3376, 0.0002], ["Si", 0.3356, 0.6684, 0.9988], ["Si", 0.3355, 0.1698, 0.0001], ["Si", 0.5069, 0.505, 0.9994], ["Si", 0.6667, 0.8359, 0.9972], ["Si", 0.5029, 0.0018, 0.9987], ["Si", 0.6682, 0.333, 0.0011], ["Si", 0.8341, 0.664, 0.0011], ["Si", 0.8349, 0.1678, 0.0016], ["C", 0.1677, 0.6683, 0.0132], ["C", 0.3343, 0.0013, 0.0123], ["C", 0.1677, 0.1675, 0.0132], ["C", 0.3377, 0.503, 0.0132], ["C", 0.5014, 0.8351, 0.013], ["C", 0.5021, 0.3348, 0.0136], ["C", 0.6701, 0.6709, 0.0134], ["C", 0.8354, 0.0003, 0.0126], ["C", 0.6674, 0.167, 0.014], ["C", 0.8338, 0.4985, 0.0144], ["C", 0.0017, 0.8346, 0.0126], ["C", 0.0018, 0.334, 0.0143], ["Si", 0.1672, 0.6674, 0.0542], ["Si", 0.3334, 0.9998, 0.054], ["Si", 0.1664, 0.1665, 0.0542], ["Si", 0.3345, 0.501, 0.0541], ["Si", 0.5005, 0.8335, 0.0538], ["Si", 0.5001, 0.3336, 0.0545], ["Si", 0.6669, 0.6679, 0.0542], ["Si", 0.8337, 0.9995, 0.0539], ["Si", 0.6664, 0.1662, 0.0547], ["Si", 0.8332, 0.4996, 0.0549], ["Si", 0.0005, 0.8341, 0.054], ["Si", 0.0005, 0.3334, 0.0548], ["C", 0.1667, 0.5, 0.068], ["C", 0.3333, 0.8333, 0.068], ["C", 0.1667, 1.0, 0.068], ["C", 0.3333, 0.3333, 0.068], ["C", 0.5, 0.6667, 0.068], ["C", 0.5, 0.1667, 0.068], ["C", 0.6667, 0.5, 0.068], ["C", 0.8333, 0.8333, 0.068], ["C", 0.6667, 1.0, 0.068], ["C", 0.8333, 0.3333, 0.068], ["C", 0.0, 0.6667, 0.068], ["C", 0.0, 0.1667, 0.068], ["Si", 0.1667, 0.5, 0.109], ["Si", 0.3333, 0.8333, 0.109], ["Si", 0.1667, 1.0, 0.109], ["Si", 0.3333, 0.3333, 0.109], ["Si", 0.5, 0.6667, 0.109], ["Si", 0.5, 0.1667, 0.109], ["Si", 0.6667, 0.5, 0.109], ["Si", 0.8333, 0.8333, 0.109], ["Si", 0.6667, 1.0, 0.109], ["Si", 0.8333, 0.3333, 0.109], ["Si", 0.0, 0.6667, 0.109], ["Si", 0.0, 0.1667, 0.109], ["C", 0.1667, 0.6667, 0.1226], ["C", 0.3333, 0.0, 0.1226], ["C", 0.1667, 0.1667, 0.1226], ["C", 0.3333, 0.5, 0.1226], ["C", 0.5, 0.8333, 0.1226], ["C", 0.5, 0.3333, 0.1226], ["C", 0.6667, 0.6667, 0.1226], ["C", 0.8333, 0.0, 0.1226], ["C", 0.6667, 0.1667, 0.1226], ["C", 0.8333, 0.5, 0.1226], ["C", 0.0, 0.8333, 0.1226], ["C", 0.0, 0.3333, 0.1226], ["Si", 0.1667, 0.6667, 0.1635], ["Si", 0.3333, 0.0, 0.1635], ["Si", 0.1667, 0.1667, 0.1635], ["Si", 0.3333, 0.5, 0.1635], ["Si", 0.5, 0.8333, 0.1635], ["Si", 0.5, 0.3333, 0.1635], ["Si", 0.6667, 0.6667, 0.1635], ["Si", 0.8333, 0.0, 0.1635], ["Si", 0.6667, 0.1667, 0.1635], ["Si", 0.8333, 0.5, 0.1635], ["Si", 0.0, 0.8333, 0.1635], ["Si", 0.0, 0.3333, 0.1635], ["C", 1.0, 0.5, 0.177], ["C", 0.1667, 0.8333, 0.177], ["C", 0.0, 0.0, 0.177], ["C", 0.1667, 0.3333, 0.177], ["C", 0.3333, 0.6667, 0.177], ["C", 0.3333, 0.1667, 0.177], ["C", 0.5, 0.5, 0.177], ["C", 0.6667, 0.8333, 0.177], ["C", 0.5, 1.0, 0.177], ["C", 0.6667, 0.3333, 0.177], ["C", 0.8333, 0.6667, 0.177], ["C", 0.8333, 0.1667, 0.177], ["Si", 1.0, 0.5, 0.218], ["Si", 0.1667, 0.8333, 0.218], ["Si", 0.0, 0.0, 0.218], ["Si", 0.1667, 0.3333, 0.218], ["Si", 0.3333, 0.6667, 0.218], ["Si", 0.3333, 0.1667, 0.218], ["Si", 0.5, 0.5, 0.218], ["Si", 0.6667, 0.8333, 0.218], ["Si", 0.5, 1.0, 0.218], ["Si", 0.6667, 0.3333, 0.218], ["Si", 0.8333, 0.6667, 0.218], ["Si", 0.8333, 0.1667, 0.218], ["C", 0.1667, 0.6667, 0.2316], ["C", 0.3333, 0.0, 0.2316], ["C", 0.1667, 0.1667, 0.2316], ["C", 0.3333, 0.5, 0.2316], ["C", 0.5, 0.8333, 0.2316], ["C", 0.5, 0.3333, 0.2316], ["C", 0.6667, 0.6667, 0.2316], ["C", 0.8333, 0.0, 0.2316], ["C", 0.6667, 0.1667, 0.2316], ["C", 0.8333, 0.5, 0.2316], ["C", 0.0, 0.8333, 0.2316], ["C", 0.0, 0.3333, 0.2316], ["H", 0.1667, 0.6667, 0.2548], ["H", 0.3333, 0.0, 0.2548], ["H", 0.1667, 0.1667, 0.2548], ["H", 0.3333, 0.5, 0.2548], ["H", 0.5, 0.8333, 0.2548], ["H", 0.5, 0.3333, 0.2548], ["H", 0.6667, 0.6667, 0.2548], ["H", 0.8333, 0.0, 0.2548], ["H", 0.6667, 0.1667, 0.2548], ["H", 0.8333, 0.5, 0.2548], ["H", 0.0, 0.8333, 0.2548], ["H", 0.0, 0.3333, 0.2548], ["O", 0.8334, 0.1611, 0.6281], ["Mg", 0.772, 0.0457, 0.8837], ["O", 0.2443, 0.8686, 0.7915], ["Hf", 0.6693, 0.5084, 0.6581], ["N", 0.221, 0.8407, 0.8489], ["N", 0.1695, 0.208, 0.9116], ["Mg", 0.4983, 0.1836, 0.6543], ["Hf", 0.6856, 0.1747, 0.9378], ["N", 0.8463, 0.5391, 0.6825], ["Hf", 0.6626, 0.0343, 0.6567], ["Mg", 0.0981, 0.8732, 0.7651], ["N", 0.664, 0.8373, 0.9601], ["Hf", 0.3429, 0.343, 0.9418], ["Hf", 0.8428, 0.3567, 0.6975], ["N", 0.3287, 0.6732, 0.9617], ["Mg", 0.4879, 0.5129, 0.7085], ["O", 0.8242, 0.3691, 0.7416], ["Hf", 0.1996, 0.9743, 0.8238], ["Mg", 0.5097, 0.0723, 0.7152], ["Mg", 0.6061, 0.8419, 0.8228], ["N", 0.3229, 0.1666, 0.6312], ["O", 0.828, 0.8601, 0.7322], ["O", 0.6639, 0.5345, 0.7377], ["Hf", 0.1505, 0.6553, 0.9421], ["O", 0.2954, 0.034, 0.8998], ["Hf", 0.9319, 0.0326, 0.8283], ["O", 0.7674, 0.6784, 0.9132], ["N", 0.7808, 0.8936, 0.8548], ["O", 0.6659, 0.842, 0.6292], ["Mg", 0.1934, 0.011, 0.9389], ["O", 0.771, 0.0323, 0.8014], ["Mg", 0.9597, 0.5405, 0.7656], ["O", 0.3349, 0.1753, 0.9637], ["Hf", 0.0031, 0.1903, 0.658], ["O", 0.8117, 0.5421, 0.7911], ["O", 0.9946, 0.0072, 0.6302], ["O", 0.4988, 0.6751, 0.7348], ["O", 0.3252, 0.3634, 0.7309], ["O", 0.8371, 0.1773, 0.9655], ["O", 0.9876, 0.8611, 0.6855], ["O", 0.8824, 0.21, 0.9099], ["O", 0.9963, 0.7048, 0.7417], ["O", 0.634, 0.0068, 0.7352], ["O", 0.674, 0.3326, 0.9647], ["O", 0.9113, 0.2079, 0.8424], ["Mg", 0.7162, 0.7171, 0.8781], ["Mg", 0.7913, 0.1523, 0.7591], ["Hf", 0.0091, 0.0472, 0.7187], ["N", 0.1501, 0.1718, 0.684], ["Mg", 0.33, 0.3392, 0.6526], ["N", 0.3339, 0.668, 0.6291], ["Mg", 0.3162, 0.5786, 0.8698], ["O", 0.0828, 0.5388, 0.7963], ["Hf", 0.8449, 0.6851, 0.7132], ["O", 0.4924, 0.3582, 0.6791], ["N", 0.4732, 0.2019, 0.7423], ["O", 0.8301, 0.6505, 0.9656], ["O", 0.4754, 0.3993, 0.7877], ["O", 0.0095, 0.574, 0.9082], ["O", 0.6378, 0.6946, 0.8002], ["O", 0.1341, 0.5522, 0.8532], ["Hf", 0.1822, 0.9978, 0.6585], ["Hf", 0.0114, 0.1798, 0.9406], ["O", 0.9698, 0.1923, 0.7353], ["O", 0.1619, 0.3349, 0.6284], ["Mg", 0.3504, 0.2092, 0.708], ["O", 0.5421, 0.9765, 0.8415], ["N", 0.5161, 0.0141, 0.9615], ["O", 0.6559, 0.3498, 0.6288], ["O", 0.3427, 0.4166, 0.8571], ["Hf", 0.6764, 0.495, 0.9375], ["O", 0.405, 0.6722, 0.8273], ["Mg", 0.5463, 0.5835, 0.7646], ["O", 0.6984, 0.235, 0.7893], ["Mg", 0.8273, 0.8141, 0.9464], ["N", 0.3225, 0.7505, 0.9013], ["N", 0.1533, 0.8382, 0.6317], ["O", 0.5025, 0.5133, 0.629], ["Mg", 0.4629, 0.5055, 0.8233], ["N", 0.9916, 0.8839, 0.8072], ["O", 0.7194, 0.3509, 0.9089], ["Hf", 0.4992, 0.8399, 0.9393], ["O", 0.0059, 0.5104, 0.6281], ["O", 0.791, 0.3539, 0.8515], ["O", 0.3334, 0.5063, 0.6783], ["O", 0.6787, 0.5635, 0.8498], ["N", 0.0049, 0.0003, 0.9595], ["Mg", 0.3223, 0.2433, 0.7623], ["N", 0.5212, 0.4978, 0.9625], ["Hf", 0.6336, 0.3557, 0.7632], ["Mg", 0.9054, 0.3852, 0.8918], ["Mg", 0.9859, 0.4125, 0.8298], ["O", 0.3494, 0.0473, 0.6856], ["O", 0.1633, 0.8325, 0.9619], ["O", 0.1508, 0.0574, 0.7476], ["Mg", 0.1632, 0.5072, 0.6503], ["O", 0.4663, 0.1965, 0.8538], ["Hf", 0.6428, 0.8479, 0.716], ["N", 0.1702, 0.339, 0.9632], ["O", 0.8296, 0.0136, 0.6792], ["Mg", 0.991, 0.6604, 0.6492], ["O", 0.9999, 0.4986, 0.9656], ["N", 0.6626, 0.1855, 0.6815], ["Hf", 0.7041, 0.1592, 0.8267], ["N", 0.6664, 0.6773, 0.6821], ["O", 0.5262, 0.8558, 0.6808], ["N", 0.4864, 0.3785, 0.9046], ["O", 0.5161, 0.0261, 0.6284], ["N", 0.5955, 0.0155, 0.9052], ["N", 0.0208, 0.3632, 0.6806], ["Hf", 0.482, 0.6785, 0.6554], ["Mg", 0.1716, 0.3653, 0.7088], ["Hf", 0.6212, 0.3729, 0.8725], ["O", 0.1462, 0.1122, 0.8441], ["Hf", 0.8043, 0.684, 0.8145], ["O", 0.8252, 0.6731, 0.6291], ["Mg", 0.8322, 0.8455, 0.655], ["Hf", 0.4109, 0.953, 0.8814], ["Mg", 0.1288, 0.6928, 0.8792], ["Hf", 0.2955, 0.2282, 0.8788], ["Hf", 0.2402, 0.7059, 0.8177]]}, "structure_after_r2scan": {"lattice_angstrom": [[9.228, 5.328, 0.0], [-9.228, 5.328, 0.0], [0.0, 0.0, 46.209]], "sites_fractional": [["Si", 0.0002, 0.5018, 0.5928], ["Si", 0.1652, 0.8322, 0.595], ["Si", 0.999, 0.9997, 0.5935], ["Si", 0.1651, 0.3321, 0.5919], ["Si", 0.3295, 0.6677, 0.5933], ["Si", 0.33, 0.1644, 0.5945], ["Si", 0.4976, 0.5002, 0.5922], ["Si", 0.6641, 0.8344, 0.5926], ["Si", 0.4984, 0.0021, 0.5926], ["Si", 0.6643, 0.3359, 0.593], ["Si", 0.8317, 0.6684, 0.5924], ["Si", 0.8323, 0.1668, 0.5922], ["C", 0.1648, 0.6676, 0.5791], ["C", 0.3315, 0.9994, 0.5799], ["C", 0.1643, 0.1655, 0.5796], ["C", 0.3314, 0.4995, 0.5793], ["C", 0.499, 0.8351, 0.5796], ["C", 0.4971, 0.3333, 0.5796], ["C", 0.6646, 0.6677, 0.5796], ["C", 0.8322, 0.9995, 0.5797], ["C", 0.6668, 0.1695, 0.5797], ["C", 0.8321, 0.5014, 0.5798], ["C", 0.9984, 0.8341, 0.5799], ["C", 0.9987, 0.3334, 0.5796], ["Si", 0.1665, 0.6673, 0.5388], ["Si", 0.3327, 0.9994, 0.5391], ["Si", 0.1663, 0.1661, 0.5387], ["Si", 0.3328, 0.4996, 0.5385], ["Si", 0.4995, 0.8336, 0.5387], ["Si", 0.499, 0.3329, 0.5388], ["Si", 0.6663, 0.6668, 0.5384], ["Si", 0.8332, 0.9996, 0.5386], ["Si", 0.6667, 0.1674, 0.5386], ["Si", 0.8333, 0.5004, 0.5387], ["Si", 0.0001, 0.8335, 0.5389], ["Si", 0.9999, 0.3334, 0.5385], ["C", 0.1667, 0.5, 0.5251], ["C", 0.3333, 0.8333, 0.5251], ["C", 0.1667, 1.0, 0.5251], ["C", 0.3333, 0.3333, 0.5251], ["C", 0.5, 0.6667, 0.5251], ["C", 0.5, 0.1667, 0.5251], ["C", 0.6667, 0.5, 0.5251], ["C", 0.8333, 0.8333, 0.5251], ["C", 0.6667, 1.0, 0.5251], ["C", 0.8333, 0.3333, 0.5251], ["C", 0.0, 0.6667, 0.5251], ["C", 0.0, 0.1667, 0.5251], ["Si", 0.1667, 0.5, 0.4841], ["Si", 0.3333, 0.8333, 0.4841], ["Si", 0.1667, 1.0, 0.4841], ["Si", 0.3333, 0.3333, 0.4841], ["Si", 0.5, 0.6667, 0.4841], ["Si", 0.5, 0.1667, 0.4841], ["Si", 0.6667, 0.5, 0.4841], ["Si", 0.8333, 0.8333, 0.4841], ["Si", 0.6667, 1.0, 0.4841], ["Si", 0.8333, 0.3333, 0.4841], ["Si", 0.0, 0.6667, 0.4841], ["Si", 0.0, 0.1667, 0.4841], ["C", 0.1667, 0.6667, 0.4704], ["C", 0.3333, 0.0, 0.4704], ["C", 0.1667, 0.1667, 0.4704], ["C", 0.3333, 0.5, 0.4704], ["C", 0.5, 0.8333, 0.4704], ["C", 0.5, 0.3333, 0.4704], ["C", 0.6667, 0.6667, 0.4704], ["C", 0.8333, 0.0, 0.4704], ["C", 0.6667, 0.1667, 0.4704], ["C", 0.8333, 0.5, 0.4704], ["C", 0.0, 0.8333, 0.4704], ["C", 0.0, 0.3333, 0.4704], ["Si", 0.1667, 0.6667, 0.4296], ["Si", 0.3333, 0.0, 0.4296], ["Si", 0.1667, 0.1667, 0.4296], ["Si", 0.3333, 0.5, 0.4296], ["Si", 0.5, 0.8333, 0.4296], ["Si", 0.5, 0.3333, 0.4296], ["Si", 0.6667, 0.6667, 0.4296], ["Si", 0.8333, 0.0, 0.4296], ["Si", 0.6667, 0.1667, 0.4296], ["Si", 0.8333, 0.5, 0.4296], ["Si", 0.0, 0.8333, 0.4296], ["Si", 0.0, 0.3333, 0.4296], ["C", 1.0, 0.5, 0.4161], ["C", 0.1667, 0.8333, 0.4161], ["C", 0.0, 0.0, 0.4161], ["C", 0.1667, 0.3333, 0.4161], ["C", 0.3333, 0.6667, 0.4161], ["C", 0.3333, 0.1667, 0.4161], ["C", 0.5, 0.5, 0.4161], ["C", 0.6667, 0.8333, 0.4161], ["C", 0.5, 1.0, 0.4161], ["C", 0.6667, 0.3333, 0.4161], ["C", 0.8333, 0.6667, 0.4161], ["C", 0.8333, 0.1667, 0.4161], ["Si", 1.0, 0.5, 0.3751], ["Si", 0.1667, 0.8333, 0.3751], ["Si", 0.0, 0.0, 0.3751], ["Si", 0.1667, 0.3333, 0.3751], ["Si", 0.3333, 0.6667, 0.3751], ["Si", 0.3333, 0.1667, 0.3751], ["Si", 0.5, 0.5, 0.3751], ["Si", 0.6667, 0.8333, 0.3751], ["Si", 0.5, 1.0, 0.3751], ["Si", 0.6667, 0.3333, 0.3751], ["Si", 0.8333, 0.6667, 0.3751], ["Si", 0.8333, 0.1667, 0.3751], ["C", 0.1667, 0.6667, 0.3614], ["C", 0.3333, 0.0, 0.3614], ["C", 0.1667, 0.1667, 0.3614], ["C", 0.3333, 0.5, 0.3614], ["C", 0.5, 0.8333, 0.3614], ["C", 0.5, 0.3333, 0.3614], ["C", 0.6667, 0.6667, 0.3614], ["C", 0.8333, 0.0, 0.3614], ["C", 0.6667, 0.1667, 0.3614], ["C", 0.8333, 0.5, 0.3614], ["C", 0.0, 0.8333, 0.3614], ["C", 0.0, 0.3333, 0.3614], ["H", 0.1667, 0.6667, 0.3383], ["H", 0.3333, 0.0, 0.3383], ["H", 0.1667, 0.1667, 0.3383], ["H", 0.3333, 0.5, 0.3383], ["H", 0.5, 0.8333, 0.3383], ["H", 0.5, 0.3333, 0.3383], ["H", 0.6667, 0.6667, 0.3383], ["H", 0.8333, 0.0, 0.3383], ["H", 0.6667, 0.1667, 0.3383], ["H", 0.8333, 0.5, 0.3383], ["H", 0.0, 0.8333, 0.3383], ["H", 0.0, 0.3333, 0.3383], ["Si", 0.9994, 0.4971, 0.0014], ["Si", 0.1662, 0.8315, 0.9994], ["Si", 0.002, 0.9992, 0.9979], ["Si", 0.1687, 0.3347, 0.9998], ["Si", 0.3341, 0.6657, 0.9993], ["Si", 0.3347, 0.1673, 0.0003], ["Si", 0.5063, 0.5017, 0.9994], ["Si", 0.666, 0.8332, 0.9978], ["Si", 0.5024, 0.0001, 0.9993], ["Si", 0.6679, 0.3308, 0.0014], ["Si", 0.8332, 0.6612, 0.0015], ["Si", 0.8355, 0.1663, 0.0017], ["C", 0.1668, 0.6663, 0.0135], ["C", 0.3333, 0.999, 0.0124], ["C", 0.1674, 0.1658, 0.0132], ["C", 0.337, 0.5004, 0.0129], ["C", 0.5004, 0.8328, 0.0133], ["C", 0.5016, 0.3322, 0.0137], ["C", 0.6692, 0.6682, 0.0135], ["C", 0.8352, 0.9988, 0.0127], ["C", 0.6682, 0.1656, 0.0141], ["C", 0.8333, 0.4965, 0.0147], ["C", 0.0009, 0.8323, 0.0128], ["C", 0.0018, 0.3327, 0.0142], ["Si", 0.1669, 0.6671, 0.0544], ["Si", 0.333, 0.9994, 0.0541], ["Si", 0.1663, 0.1662, 0.0541], ["Si", 0.3343, 0.5003, 0.054], ["Si", 0.5002, 0.833, 0.054], ["Si", 0.5, 0.3332, 0.0545], ["Si", 0.6665, 0.6672, 0.0542], ["Si", 0.8336, 0.9992, 0.054], ["Si", 0.6667, 0.1661, 0.0548], ["Si", 0.8331, 0.4992, 0.0551], ["Si", 0.0003, 0.8336, 0.0541], ["Si", 0.0005, 0.3332, 0.0548], ["C", 0.1667, 0.5, 0.068], ["C", 0.3333, 0.8333, 0.068], ["C", 0.1667, 1.0, 0.068], ["C", 0.3333, 0.3333, 0.068], ["C", 0.5, 0.6667, 0.068], ["C", 0.5, 0.1667, 0.068], ["C", 0.6667, 0.5, 0.068], ["C", 0.8333, 0.8333, 0.068], ["C", 0.6667, 1.0, 0.068], ["C", 0.8333, 0.3333, 0.068], ["C", 0.0, 0.6667, 0.068], ["C", 0.0, 0.1667, 0.068], ["Si", 0.1667, 0.5, 0.109], ["Si", 0.3333, 0.8333, 0.109], ["Si", 0.1667, 1.0, 0.109], ["Si", 0.3333, 0.3333, 0.109], ["Si", 0.5, 0.6667, 0.109], ["Si", 0.5, 0.1667, 0.109], ["Si", 0.6667, 0.5, 0.109], ["Si", 0.8333, 0.8333, 0.109], ["Si", 0.6667, 1.0, 0.109], ["Si", 0.8333, 0.3333, 0.109], ["Si", 0.0, 0.6667, 0.109], ["Si", 0.0, 0.1667, 0.109], ["C", 0.1667, 0.6667, 0.1226], ["C", 0.3333, 0.0, 0.1226], ["C", 0.1667, 0.1667, 0.1226], ["C", 0.3333, 0.5, 0.1226], ["C", 0.5, 0.8333, 0.1226], ["C", 0.5, 0.3333, 0.1226], ["C", 0.6667, 0.6667, 0.1226], ["C", 0.8333, 0.0, 0.1226], ["C", 0.6667, 0.1667, 0.1226], ["C", 0.8333, 0.5, 0.1226], ["C", 0.0, 0.8333, 0.1226], ["C", 0.0, 0.3333, 0.1226], ["Si", 0.1667, 0.6667, 0.1635], ["Si", 0.3333, 0.0, 0.1635], ["Si", 0.1667, 0.1667, 0.1635], ["Si", 0.3333, 0.5, 0.1635], ["Si", 0.5, 0.8333, 0.1635], ["Si", 0.5, 0.3333, 0.1635], ["Si", 0.6667, 0.6667, 0.1635], ["Si", 0.8333, 0.0, 0.1635], ["Si", 0.6667, 0.1667, 0.1635], ["Si", 0.8333, 0.5, 0.1635], ["Si", 0.0, 0.8333, 0.1635], ["Si", 0.0, 0.3333, 0.1635], ["C", 1.0, 0.5, 0.177], ["C", 0.1667, 0.8333, 0.177], ["C", 0.0, 0.0, 0.177], ["C", 0.1667, 0.3333, 0.177], ["C", 0.3333, 0.6667, 0.177], ["C", 0.3333, 0.1667, 0.177], ["C", 0.5, 0.5, 0.177], ["C", 0.6667, 0.8333, 0.177], ["C", 0.5, 1.0, 0.177], ["C", 0.6667, 0.3333, 0.177], ["C", 0.8333, 0.6667, 0.177], ["C", 0.8333, 0.1667, 0.177], ["Si", 1.0, 0.5, 0.218], ["Si", 0.1667, 0.8333, 0.218], ["Si", 0.0, 0.0, 0.218], ["Si", 0.1667, 0.3333, 0.218], ["Si", 0.3333, 0.6667, 0.218], ["Si", 0.3333, 0.1667, 0.218], ["Si", 0.5, 0.5, 0.218], ["Si", 0.6667, 0.8333, 0.218], ["Si", 0.5, 1.0, 0.218], ["Si", 0.6667, 0.3333, 0.218], ["Si", 0.8333, 0.6667, 0.218], ["Si", 0.8333, 0.1667, 0.218], ["C", 0.1667, 0.6667, 0.2316], ["C", 0.3333, 0.0, 0.2316], ["C", 0.1667, 0.1667, 0.2316], ["C", 0.3333, 0.5, 0.2316], ["C", 0.5, 0.8333, 0.2316], ["C", 0.5, 0.3333, 0.2316], ["C", 0.6667, 0.6667, 0.2316], ["C", 0.8333, 0.0, 0.2316], ["C", 0.6667, 0.1667, 0.2316], ["C", 0.8333, 0.5, 0.2316], ["C", 0.0, 0.8333, 0.2316], ["C", 0.0, 0.3333, 0.2316], ["H", 0.1667, 0.6667, 0.2548], ["H", 0.3333, 0.0, 0.2548], ["H", 0.1667, 0.1667, 0.2548], ["H", 0.3333, 0.5, 0.2548], ["H", 0.5, 0.8333, 0.2548], ["H", 0.5, 0.3333, 0.2548], ["H", 0.6667, 0.6667, 0.2548], ["H", 0.8333, 0.0, 0.2548], ["H", 0.6667, 0.1667, 0.2548], ["H", 0.8333, 0.5, 0.2548], ["H", 0.0, 0.8333, 0.2548], ["H", 0.0, 0.3333, 0.2548], ["O", 0.8338, 0.155, 0.6283], ["Mg", 0.7473, 0.0199, 0.8828], ["O", 0.2643, 0.8694, 0.7907], ["Hf", 0.6695, 0.5012, 0.6575], ["N", 0.2324, 0.8325, 0.848], ["N", 0.1749, 0.2037, 0.9113], ["Mg", 0.4994, 0.176, 0.6535], ["Hf", 0.6862, 0.1689, 0.939], ["N", 0.8463, 0.5316, 0.682], ["Hf", 0.6619, 0.0244, 0.6561], ["Mg", 0.1098, 0.8641, 0.7646], ["N", 0.6625, 0.8323, 0.9607], ["Hf", 0.3432, 0.3405, 0.9414], ["Hf", 0.8422, 0.3482, 0.6963], ["N", 0.3254, 0.6687, 0.9622], ["Mg", 0.4896, 0.5054, 0.7081], ["O", 0.8262, 0.3547, 0.7405], ["Hf", 0.2176, 0.9697, 0.8231], ["Mg", 0.5089, 0.0584, 0.7139], ["Mg", 0.6212, 0.8292, 0.8238], ["N", 0.3234, 0.1613, 0.6312], ["O", 0.8302, 0.8508, 0.7321], ["O", 0.6726, 0.5244, 0.7379], ["Hf", 0.1488, 0.6489, 0.9423], ["O", 0.292, 0.0198, 0.9003], ["Hf", 0.9454, 0.0213, 0.827], ["O", 0.7693, 0.6768, 0.9145], ["N", 0.7976, 0.8929, 0.8556], ["O", 0.6645, 0.8351, 0.6292], ["Mg", 0.1953, 0.0069, 0.9392], ["O", 0.7691, 0.0014, 0.801], ["Mg", 0.9648, 0.5288, 0.7634], ["O", 0.3334, 0.173, 0.9639], ["Hf", 0.0031, 0.1814, 0.6579], ["O", 0.8202, 0.5212, 0.7913], ["O", 0.9955, 0.0013, 0.6301], ["O", 0.5054, 0.6671, 0.7356], ["O", 0.3282, 0.3556, 0.7305], ["O", 0.8415, 0.1749, 0.9654], ["O", 0.9896, 0.8531, 0.6851], ["O", 0.8785, 0.1896, 0.9078], ["O", 0.0018, 0.6964, 0.741], ["O", 0.6354, 0.9963, 0.7344], ["O", 0.6749, 0.329, 0.9651], ["O", 0.9454, 0.2136, 0.831], ["Mg", 0.7597, 0.7195, 0.877], ["Mg", 0.7949, 0.146, 0.7563], ["Hf", 0.0123, 0.0374, 0.7185], ["N", 0.1514, 0.1645, 0.6841], ["Mg", 0.3303, 0.3336, 0.6522], ["N", 0.332, 0.6614, 0.6294], ["Mg", 0.3259, 0.5717, 0.8688], ["O", 0.0961, 0.5384, 0.7935], ["Hf", 0.8495, 0.6784, 0.7127], ["O", 0.4934, 0.3511, 0.6787], ["N", 0.4748, 0.1894, 0.7413], ["O", 0.8287, 0.6459, 0.9661], ["O", 0.4775, 0.3849, 0.787], ["O", 0.0179, 0.5614, 0.907], ["O", 0.644, 0.6723, 0.8019], ["O", 0.1459, 0.5465, 0.8506], ["Hf", 0.1835, 0.991, 0.6576], ["Hf", 0.0112, 0.1716, 0.9394], ["O", 0.9761, 0.183, 0.7356], ["O", 0.1605, 0.328, 0.6285], ["Mg", 0.3533, 0.2018, 0.7069], ["O", 0.5793, 0.979, 0.8471], ["N", 0.5166, 0.0105, 0.9624], ["O", 0.656, 0.3441, 0.6286], ["O", 0.3594, 0.4132, 0.8565], ["Hf", 0.6786, 0.4903, 0.9377], ["O", 0.4167, 0.6694, 0.8262], ["Mg", 0.5593, 0.5759, 0.7642], ["O", 0.6968, 0.2153, 0.7878], ["Mg", 0.8263, 0.8096, 0.9472], ["N", 0.332, 0.7388, 0.9003], ["N", 0.1532, 0.8309, 0.6315], ["O", 0.5023, 0.5081, 0.6289], ["Mg", 0.4589, 0.4935, 0.8207], ["N", 0.0034, 0.8682, 0.8077], ["O", 0.7268, 0.3451, 0.9091], ["Hf", 0.498, 0.8339, 0.9402], ["O", 0.0031, 0.503, 0.628], ["O", 0.7989, 0.3264, 0.852], ["O", 0.3341, 0.4989, 0.6784], ["O", 0.7242, 0.5587, 0.8518], ["N", 0.0051, 0.9972, 0.9597], ["Mg", 0.325, 0.234, 0.7609], ["N", 0.5218, 0.4919, 0.9623], ["Hf", 0.6345, 0.3396, 0.7623], ["Mg", 0.9082, 0.37, 0.8914], ["Mg", 0.9939, 0.4122, 0.8269], ["O", 0.3492, 0.0375, 0.685], ["O", 0.1617, 0.8266, 0.9622], ["O", 0.1529, 0.0473, 0.748], ["Mg", 0.1601, 0.4988, 0.6498], ["O", 0.4652, 0.1799, 0.8547], ["Hf", 0.6456, 0.8378, 0.7153], ["N", 0.1679, 0.3319, 0.9626], ["O", 0.8304, 0.0047, 0.679], ["Mg", 0.99, 0.6541, 0.6487], ["O", 0.999, 0.4978, 0.966], ["N", 0.6627, 0.1761, 0.681], ["Hf", 0.7265, 0.1449, 0.8239], ["N", 0.6675, 0.6702, 0.6823], ["O", 0.5259, 0.8468, 0.6808], ["N", 0.4922, 0.3676, 0.9045], ["O", 0.5159, 0.019, 0.6283], ["N", 0.5897, 0.0073, 0.9079], ["N", 0.0209, 0.3545, 0.6807], ["Hf", 0.4799, 0.6705, 0.6549], ["Mg", 0.1741, 0.3563, 0.7085], ["Hf", 0.6269, 0.357, 0.8728], ["O", 0.1581, 0.1051, 0.843], ["Hf", 0.8167, 0.6666, 0.814], ["O", 0.8244, 0.6675, 0.6289], ["Mg", 0.8326, 0.8379, 0.6546], ["Hf", 0.4153, 0.9466, 0.8821], ["Mg", 0.1413, 0.6801, 0.8781], ["Hf", 0.301, 0.2197, 0.8786], ["Hf", 0.2513, 0.6993, 0.8158]]}, "definitions": "The barrier for holes is the channel's valence edge less the insulator's, and that for electrons is the insulator's conduction edge less the channel's. By our own rule, the glass's valence edge passes over one filled level for every 20 anions, which in oxides usually puts it 0.2 to 0.7 eV under the highest, and with nitrogen can put it further. Its conduction edge passes over up to as many empty levels that are spread over fewer than ten atoms.", "run_times": ["r²SCAN and HSE06 on the channel's crystal (8 atoms): 8 s on 16 vCPUs (Intel Xeon).", "melt, quench and vibrations of the glass with PET-MAD, 6 runs (115 atoms): 2,309 to 3,335 s each on 4 vCPUs (AMD EPYC).", "r²SCAN relaxation of the glass in the DFT code, 6 runs (115 atoms): 183 to 632 s each on 16 vCPUs (AMD EPYC, Intel Xeon).", "levels of the glass in the DFT code, once with HSE06 and twice with dielectric-dependent PBE0, 6 runs (115 atoms): 439 to 1,338 s each on 16 vCPUs (AMD EPYC, Intel Xeon).", "melt and quench of the insulator on the channel with PET-MAD, 10 runs (289 atoms): 1,549 to 2,110 s each on 16 vCPUs (AMD EPYC).", "r²SCAN relaxation of the stack in the DFT code, 10 runs (385 atoms): 324 to 652 s each on 16 vCPUs (Intel Xeon)."]}